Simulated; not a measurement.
{"formula": "Sr5V3O12Br", "space_group": "P6_3/m", "property": "infrared spectrum", "method": {"name": "r²SCAN, from the harmonic vibrations at Γ and the Born charges", "program": "dft", "known_error": "In our tests of r²SCAN on 200 measured infrared and Raman lines of 41 crystals, half of the frequencies were within 1.6% and nine in ten within 7%, soft ones worst, but no intensity was compared with a measurement."}, "notes": ["By symmetry, the optical modes are 12Ag + 8E1g + 12E2g, seen in Raman spectra alone; 8Au + 12E1u, seen in infrared spectra alone; and 8Bg + 13Bu + 9E2u, seen in neither.", "Only a few kinds of bond are examined in naming a mode's motion, so it may also stretch others.", "The lines are at their harmonic, transverse frequencies. Stability away from Γ wasn't calculated. Intensities are areas, averaged over directions and for a mole of the formula as it's written. A relative one has the largest as 100, and is null where symmetry forbids the line. Brackets give the direction of the field that is absorbed. Only the main shares of the kinetic energy are given.", "The remaining notes are on the crystal's structure and ground state.", "In our tests on thirteen oxides of pentavalent V, the gap in r²SCAN was from 13% narrower than the measured one to 30% wider, and more often wider."], "structure": {"cell": {"a": 10.353, "c": 7.271}, "sites": [["Sr", "4f", "1/3", "2/3", 0.0035], ["Sr", "6h", 0.2611, 0.005, 0.25], ["V", "6h", 0.4103, 0.3744, 0.25], ["O", "6h", 0.1531, 0.6598, 0.25], ["O", "6h", 0.532, 0.1343, 0.25], ["O", "12i", 0.0964, 0.3568, 0.5627], ["Br", "2b", 0, 0, 0]], "relaxed_in": "r²SCAN", "starting_structure": "a calculated one from the Materials Project"}, "values": {"infrared_active_lines": 20, "strongest_line_cm-1": 802, "its_intensity_km_per_mol": 6001, "total_intensity_km_per_mol": 12683, "highest_polar_longitudinal_frequency_cm-1": 907, "lines": [{"frequency_cm-1": 56, "symmetry": "Au (∥ c)", "relative_intensity": 0, "raman_active": false, "kinetic_energy": "Br 83%"}, {"frequency_cm-1": 61, "symmetry": "E1g", "relative_intensity": null, "raman_active": true, "kinetic_energy": "Sr 57%, O 36%"}, {"frequency_cm-1": 61, "symmetry": "E1u (⊥ c)", "relative_intensity": 0, "raman_active": false, "kinetic_energy": "Sr 47%, Br 24%, O 21%"}, {"frequency_cm-1": 67, "symmetry": "Bu", "relative_intensity": null, "raman_active": false, "kinetic_energy": "Sr 43%, O 37%, V 20%"}, {"frequency_cm-1": 68, "symmetry": "E2u", "relative_intensity": null, "raman_active": false, "kinetic_energy": "Br 38%, Sr 33%, O 26%"}, {"frequency_cm-1": 78, "symmetry": "E2g", "relative_intensity": null, "raman_active": true, "kinetic_energy": "Sr 71%, O 23%"}, {"frequency_cm-1": 80, "symmetry": "Ag", "relative_intensity": null, "raman_active": true, "kinetic_energy": "Sr 76%, O 18%"}, {"frequency_cm-1": 85, "symmetry": "E1g", "relative_intensity": null, "raman_active": true, "kinetic_energy": "Sr 68%, O 19%"}, {"frequency_cm-1": 88, "symmetry": "E2g", "relative_intensity": null, "raman_active": true, "kinetic_energy": "Sr 81%"}, {"frequency_cm-1": 89, "symmetry": "Bg", "relative_intensity": null, "raman_active": false, "kinetic_energy": "Sr 63%, O 36%"}, {"frequency_cm-1": 94, "symmetry": "E2u", "relative_intensity": null, "raman_active": false, "kinetic_energy": "Sr 79%"}, {"frequency_cm-1": 97, "symmetry": "E1u (⊥ c)", "relative_intensity": 8, "raman_active": false, "kinetic_energy": "Sr 57%, O 28%"}, {"frequency_cm-1": 102, "symmetry": "Bu", "relative_intensity": null, "raman_active": false, "kinetic_energy": "Sr 60%, O 23%, Br 16%"}, {"frequency_cm-1": 104, "symmetry": "Bg", "relative_intensity": null, "raman_active": false, "kinetic_energy": "Sr 57%, O 32%"}, {"frequency_cm-1": 107, "symmetry": "Ag", "relative_intensity": null, "raman_active": true, "kinetic_energy": "O 50%, V 25%, Sr 25%", "motion": "shifts VO₄ groups"}, {"frequency_cm-1": 113, "symmetry": "E2u", "relative_intensity": null, "raman_active": false, "kinetic_energy": "Br 50%, Sr 36%"}, {"frequency_cm-1": 114, "symmetry": "Au (∥ c)", "relative_intensity": 0, "raman_active": false, "kinetic_energy": "Sr 54%, O 45%"}, {"frequency_cm-1": 125, "symmetry": "E2g", "relative_intensity": null, "raman_active": true, "kinetic_energy": "O 40%, Sr 35%, V 25%", "motion": "shifts VO₄ groups"}, {"frequency_cm-1": 126, "symmetry": "Au (∥ c)", "relative_intensity": 2, "raman_active": false, "kinetic_energy": "O 47%, Sr 44%"}, {"frequency_cm-1": 130, "symmetry": "Bu", "relative_intensity": null, "raman_active": false, "kinetic_energy": "Sr 70%, O 18%"}, {"frequency_cm-1": 133, "symmetry": "E1u (⊥ c)", "relative_intensity": 0, "raman_active": false, "kinetic_energy": "Br 55%, Sr 38%"}, {"frequency_cm-1": 135, "symmetry": "Bu", "relative_intensity": null, "raman_active": false, "kinetic_energy": "Br 81%"}, {"frequency_cm-1": 145, "symmetry": "E1g", "relative_intensity": null, "raman_active": true, "kinetic_energy": "O 57%, Sr 40%"}, {"frequency_cm-1": 148, "symmetry": "Ag", "relative_intensity": null, "raman_active": true, "kinetic_energy": "Sr 59%, O 23%, V 18%"}, {"frequency_cm-1": 151, "symmetry": "E1u (⊥ c)", "relative_intensity": 9, "raman_active": false, "kinetic_energy": "Sr 67%, O 21%"}, {"frequency_cm-1": 153, "symmetry": "E2g", "relative_intensity": null, "raman_active": true, "kinetic_energy": "O 52%, Sr 28%, V 20%"}, {"frequency_cm-1": 158, "symmetry": "E2u", "relative_intensity": null, "raman_active": false, "kinetic_energy": "O 48%, Sr 32%, V 18%"}, {"frequency_cm-1": 161, "symmetry": "Ag", "relative_intensity": null, "raman_active": true, "kinetic_energy": "Sr 68%, O 17%, V 15%"}, {"frequency_cm-1": 166, "symmetry": "Bg", "relative_intensity": null, "raman_active": false, "kinetic_energy": "O 53%, Sr 46%"}, {"frequency_cm-1": 168, "symmetry": "E2g", "relative_intensity": null, "raman_active": true, "kinetic_energy": "Sr 62%, O 23%, V 15%"}, {"frequency_cm-1": 175, "symmetry": "E1g", "relative_intensity": null, "raman_active": true, "kinetic_energy": "O 55%, Sr 24%, V 22%"}, {"frequency_cm-1": 177, "symmetry": "E1u (⊥ c)", "relative_intensity": 5, "raman_active": false, "kinetic_energy": "O 52%, V 30%, Sr 16%", "motion": "shifts VO₄ groups"}, {"frequency_cm-1": 182, "symmetry": "E2u", "relative_intensity": null, "raman_active": false, "kinetic_energy": "O 76%", "motion": "turns VO₄ groups"}, {"frequency_cm-1": 184, "symmetry": "Bu", "relative_intensity": null, "raman_active": false, "kinetic_energy": "O 57%, V 42%", "motion": "shifts VO₄ groups"}, {"frequency_cm-1": 190, "symmetry": "Bg", "relative_intensity": null, "raman_active": false, "kinetic_energy": "V 45%, O 42%", "motion": "shifts VO₄ groups"}, {"frequency_cm-1": 195, "symmetry": "Au (∥ c)", "relative_intensity": 9, "raman_active": false, "kinetic_energy": "O 40%, Sr 38%, V 22%"}, {"frequency_cm-1": 202, "symmetry": "Ag", "relative_intensity": null, "raman_active": true, "kinetic_energy": "Sr 65%, O 23%"}, {"frequency_cm-1": 202, "symmetry": "Bu", "relative_intensity": null, "raman_active": false, "kinetic_energy": "Sr 97%"}, {"frequency_cm-1": 209, "symmetry": "Bu", "relative_intensity": null, "raman_active": false, "kinetic_energy": "O 65%, V 18%, Sr 15%"}, {"frequency_cm-1": 210, "symmetry": "Ag", "relative_intensity": null, "raman_active": true, "kinetic_energy": "O 82%", "motion": "turns VO₄ groups"}, {"frequency_cm-1": 212, "symmetry": "E2g", "relative_intensity": null, "raman_active": true, "kinetic_energy": "O 59%, V 22%, Sr 18%"}, {"frequency_cm-1": 231, "symmetry": "E1u (⊥ c)", "relative_intensity": 4, "raman_active": false, "kinetic_energy": "O 67%, Sr 20%"}, {"frequency_cm-1": 234, "symmetry": "Au (∥ c)", "relative_intensity": 2, "raman_active": false, "kinetic_energy": "O 89%", "motion": "turns VO₄ groups"}, {"frequency_cm-1": 236, "symmetry": "Bg", "relative_intensity": null, "raman_active": false, "kinetic_energy": "O 82%, Sr 18%", "motion": "turns VO₄ groups"}, {"frequency_cm-1": 236, "symmetry": "E1g", "relative_intensity": null, "raman_active": true, "kinetic_energy": "O 83%", "motion": "turns VO₄ groups"}, {"frequency_cm-1": 240, "symmetry": "E2u", "relative_intensity": null, "raman_active": false, "kinetic_energy": "O 82%", "motion": "turns VO₄ groups"}, {"frequency_cm-1": 337, "symmetry": "Bg", "relative_intensity": null, "raman_active": false, "kinetic_energy": "O 98%", "motion": "bends VO₄ groups"}, {"frequency_cm-1": 340, "symmetry": "Ag", "relative_intensity": null, "raman_active": true, "kinetic_energy": "O 86%", "motion": "bends VO₄ groups"}, {"frequency_cm-1": 344, "symmetry": "E2u", "relative_intensity": null, "raman_active": false, "kinetic_energy": "O 97%", "motion": "bends VO₄ groups"}, {"frequency_cm-1": 345, "symmetry": "E1g", "relative_intensity": null, "raman_active": true, "kinetic_energy": "O 98%", "motion": "bends VO₄ groups"}, {"frequency_cm-1": 347, "symmetry": "E1u (⊥ c)", "relative_intensity": 0, "raman_active": false, "kinetic_energy": "O 83%", "motion": "bends VO₄ groups"}, {"frequency_cm-1": 353, "symmetry": "Bu", "relative_intensity": null, "raman_active": false, "kinetic_energy": "O 79%, V 21%", "motion": "bends VO₄ groups"}, {"frequency_cm-1": 360, "symmetry": "E2g", "relative_intensity": null, "raman_active": true, "kinetic_energy": "O 94%", "motion": "bends VO₄ groups"}, {"frequency_cm-1": 364, "symmetry": "Au (∥ c)", "relative_intensity": 3, "raman_active": false, "kinetic_energy": "O 80%, V 19%", "motion": "bends VO₄ groups"}, {"frequency_cm-1": 367, "symmetry": "E2u", "relative_intensity": null, "raman_active": false, "kinetic_energy": "O 85%, V 15%", "motion": "bends VO₄ groups"}, {"frequency_cm-1": 388, "symmetry": "E1u (⊥ c)", "relative_intensity": 0, "raman_active": false, "kinetic_energy": "O 87%", "motion": "bends VO₄ groups"}, {"frequency_cm-1": 389, "symmetry": "E2g", "relative_intensity": null, "raman_active": true, "kinetic_energy": "O 77%, V 21%", "motion": "bends VO₄ groups"}, {"frequency_cm-1": 394, "symmetry": "E1g", "relative_intensity": null, "raman_active": true, "kinetic_energy": "O 85%", "motion": "bends VO₄ groups"}, {"frequency_cm-1": 394, "symmetry": "Ag", "relative_intensity": null, "raman_active": true, "kinetic_energy": "O 83%, V 16%", "motion": "bends VO₄ groups"}, {"frequency_cm-1": 395, "symmetry": "Au (∥ c)", "relative_intensity": 0, "raman_active": false, "kinetic_energy": "O 100%", "motion": "bends VO₄ groups"}, {"frequency_cm-1": 408, "symmetry": "Bg", "relative_intensity": null, "raman_active": false, "kinetic_energy": "O 90%", "motion": "bends VO₄ groups"}, {"frequency_cm-1": 411, "symmetry": "E1u (⊥ c)", "relative_intensity": 3, "raman_active": false, "kinetic_energy": "O 82%, V 17%", "motion": "bends VO₄ groups"}, {"frequency_cm-1": 418, "symmetry": "Bu", "relative_intensity": null, "raman_active": false, "kinetic_energy": "O 90%", "motion": "bends VO₄ groups"}, {"frequency_cm-1": 422, "symmetry": "Bu", "relative_intensity": null, "raman_active": false, "kinetic_energy": "O 85%", "motion": "bends VO₄ groups"}, {"frequency_cm-1": 437, "symmetry": "E2g", "relative_intensity": null, "raman_active": true, "kinetic_energy": "O 87%", "motion": "bends VO₄ groups"}, {"frequency_cm-1": 447, "symmetry": "Ag", "relative_intensity": null, "raman_active": true, "kinetic_energy": "O 85%", "motion": "bends VO₄ groups"}, {"frequency_cm-1": 802, "symmetry": "E1u (⊥ c)", "relative_intensity": 100, "raman_active": false, "kinetic_energy": "O 65%, V 35%", "motion": "stretches V–O antisymmetrically"}, {"frequency_cm-1": 803, "symmetry": "E2g", "relative_intensity": null, "raman_active": true, "kinetic_energy": "O 67%, V 33%", "motion": "stretches V–O antisymmetrically"}, {"frequency_cm-1": 813, "symmetry": "Bu", "relative_intensity": null, "raman_active": false, "kinetic_energy": "O 72%, V 28%", "motion": "stretches V–O antisymmetrically"}, {"frequency_cm-1": 814, "symmetry": "Ag", "relative_intensity": null, "raman_active": true, "kinetic_energy": "O 70%, V 30%", "motion": "stretches V–O antisymmetrically"}, {"frequency_cm-1": 822, "symmetry": "Au (∥ c)", "relative_intensity": 50, "raman_active": false, "kinetic_energy": "O 67%, V 33%", "motion": "stretches V–O antisymmetrically"}, {"frequency_cm-1": 830, "symmetry": "E2g", "relative_intensity": null, "raman_active": true, "kinetic_energy": "O 69%, V 31%", "motion": "stretches V–O antisymmetrically"}, {"frequency_cm-1": 832, "symmetry": "E1g", "relative_intensity": null, "raman_active": true, "kinetic_energy": "O 66%, V 34%", "motion": "stretches V–O antisymmetrically"}, {"frequency_cm-1": 833, "symmetry": "E2u", "relative_intensity": null, "raman_active": false, "kinetic_energy": "O 67%, V 33%", "motion": "stretches V–O antisymmetrically"}, {"frequency_cm-1": 851, "symmetry": "Ag", "relative_intensity": null, "raman_active": true, "kinetic_energy": "O 73%, V 27%", "motion": "stretches V–O antisymmetrically"}, {"frequency_cm-1": 853, "symmetry": "Bg", "relative_intensity": null, "raman_active": false, "kinetic_energy": "O 66%, V 33%", "motion": "stretches V–O antisymmetrically"}, {"frequency_cm-1": 854, "symmetry": "E1u (⊥ c)", "relative_intensity": 3, "raman_active": false, "kinetic_energy": "O 86%", "motion": "stretches V–O"}, {"frequency_cm-1": 866, "symmetry": "Bu", "relative_intensity": null, "raman_active": false, "kinetic_energy": "O 96%", "motion": "stretches V–O"}, {"frequency_cm-1": 868, "symmetry": "Ag", "relative_intensity": null, "raman_active": true, "kinetic_energy": "O 90%", "motion": "stretches V–O"}, {"frequency_cm-1": 869, "symmetry": "E2g", "relative_intensity": null, "raman_active": true, "kinetic_energy": "O 95%", "motion": "stretches V–O"}, {"frequency_cm-1": 870, "symmetry": "E1u (⊥ c)", "relative_intensity": 8, "raman_active": false, "kinetic_energy": "O 81%, V 19%", "motion": "stretches V–O"}, {"frequency_cm-1": 911, "symmetry": "Bu", "relative_intensity": null, "raman_active": false, "kinetic_energy": "O 67%, V 33%", "motion": "stretches V–O antisymmetrically"}]}, "ground_state": {"method": "r²SCAN", "program": "dft", "energy_above_hull_meV_per_atom": 0, "magnetic_order": "none"}, "notes_on_the_results": {"notes": ["The Born charges, as means over directions and each element's atoms, are 2.64 for Sr, 3.33 for V, −1.83 for O and −1.23 for Br. A line's dipole needn't follow from the mean Born charges, since their principal values run from −3.58 to −1.01 for O."]}, "run_times": {"this_property": ["r²SCAN DFPT Γ-point phonons, permittivity and Born charges with their ground state (42 atoms, 36 k-points, further k-points of its own for the field's response): 3.3 min on 16 vCPUs (Intel Xeon 6975P-C)."]}}